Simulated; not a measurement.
{"what": "The passage of one Xe atom from the gas through monolayer h-BN with a triangular nine-atom hole (six B and three N) whose 9 rim atoms each carry one H.", "series": ["Gases through monolayer h-BN with a triangular nine-atom hole (six B and three N) whose 9 rim atoms each carry one H (the gas changes)", "Xe through openings in monolayer h-BN (the opening changes)"], "method": "Plane-wave PAW DFT in VASP 6.6.1, with Gaussian smearing of 0.01 eV, and a correction of the energy for the cell's dipole. Structures, and every value that names no other method, are from r²SCAN+rVV10 on Γ alone, at its own lattice constant. Structures, paths and vibrations are on quicker settings (450 eV, coarser grids and softer datasets), and the values under energies are single points at 500 eV. At each minimum and top the next lower total moment was tried too. So was the next higher, if the free guest and the empty sheet have that much, if moments were opposed, or if the gap for turning a spin was under 1.2 eV. Where a low-lying state had two or more unpaired electrons on separate atoms, one start with those opposed was tried as well. The values of HSE06+D3(BJ), rev-vdW-DF2, RPBE+D3(0) are single points at those structures, from r²SCAN+rVV10's lowest spin state and any of another total within 0.4 eV, and not their own minima or saddles. D3 is added by the library dftd3, with no three-body term. The periodic cell is neutral, with one guest, and the sheet free-standing, with no substrate or field. Spin is collinear, with no spin–orbit coupling. Energies are static, with no zero-point or thermal terms, except where they say so.", "search": "The learned potential PET-MAD-S 1.6 proposed the structures. It relaxed the gas from 36 random places and turns within the sheet, each at a fixed height and within 3.1 Å of the defect's middle, and from ten above it. From 1 of the lowest of those in which the gas and the sheet stayed whole, it pulled the gas out to both sides, which gave 1 whole way through. r²SCAN+rVV10 followed the lowest from end to end, by our own optimiser: each image was relaxed across the path, with a spring to its proposed place, and the saddles of any highest humps were then converged with no spring. A saddle's order was tested only in the gas's own vibrations. Minima were relaxed in r²SCAN+rVV10 with every atom free and the cell fixed. No way was tried on which the gas comes out in pieces or changes atoms with the sheet, and reactions weren't searched for, so a lower route or minimum may exist.", "lab_check": "This kind missed four of its five marks against measurements, in r²SCAN+rVV10, one of them only for want of two rates. The barriers out of bilayer silica's cage for Ar, Kr and Xe are 1% under, 11% over and 22% over those that we infer from release temperatures on Ru (Zhong et al., Adv. Funct. Mater. 29, 1806583), so their rise from Ar to Xe is 57% too steep. Ten wells on graphene are 19% deeper in all than values scaled from graphite's, and neon's twice as deep. Three wells' heights are within 4%. Of twelve measured limits on rates through perfect sheets, ten are met, and for two we have no rate. We found no measured barrier for a known vacancy, boundary or hole, so those are unchecked.", "known_errors": "The search can miss a lower path or minimum. Eight random cases were searched again, harder and from another seed: seven gave the same within 2 meV, and one a top 16% higher. In cells 1.8 times as large, three cases on graphene and h-BN had tops and wells within 7%. The other functionals are at the main one's lattice constant, so part of their spread is strain. In graphene and h-BN, RPBE gains about 0.8 eV for each Å by which the sheet's bonds lengthen in all, which can be most of a low barrier, and rev-vdW-DF2 a third of that. On the chalcogenides that turns the relaxations' noise into up to 0.01 eV, or all of helium's well. ", "definitions": "Energies count from the free, relaxed gas and the empty sheet, unless they say otherwise. The path runs from above the sheet to below it. A height is that of the gas's centre of mass over the sheet's middle plane, as that lies about the opening. A well is a minimum in which the gas is whole, and none of its atoms lies within 1.2 times their covalent radii's sum of one of the sheet's. A minimum that fails that test counts as bonded, but for a noble gas's. The energy that is simply called the well's is that of the lowest before the path's first hump, or where the faces are alike, of any deeper one after its last, whose mirror image would come first. One within the opening is any between the first and last humps, and can lie outside the sheet. The contacts are the shortest, and the tightest for the atoms' covalent radii, and needn't be whole shells. An element's widening is the mean move, away from the gas and within the sheet's plane, of its atom that is nearest to the gas and any up to 0.3 Å further.", "empty_sheet": {"cell": "B42N45H9", "lattice_constant_A": 2.498, "faces_are_alike": true, "widest_straight_channel_radius_to_the_nuclei_A": 2.01, "buckling_A": 2.07, "cell_moment_muB": 0, "gap_between_the_cells_levels_at_Γ_eV": {"r²SCAN+rVV10": 4.73, "HSE06+D3(BJ)": 5.16}, "about": "This is the lowest form that was found from starts near the plain cut. One whose atoms have hopped to other sites could be lower.", "largest_move_as_the_opening_relaxed_A": 2.0}, "free_gas": {"moment_muB": 0}, "energies": {"top_over_the_free_gas_eV": {"r²SCAN+rVV10": 0.37, "HSE06+D3(BJ)": 0.36, "rev-vdW-DF2": 0.36, "RPBE+D3(0)": 0.34}, "well_over_the_free_gas_eV": {"r²SCAN+rVV10": -0.198, "HSE06+D3(BJ)": -0.24, "rev-vdW-DF2": -0.189, "RPBE+D3(0)": -0.2}, "top_over_the_well_eV": {"r²SCAN+rVV10": 0.56, "HSE06+D3(BJ)": 0.6, "rev-vdW-DF2": 0.55, "RPBE+D3(0)": 0.54}}, "agreement": {"top_over_the_free_gas": "The 4 functionals span 0.030 eV (8% of r²SCAN+rVV10's value), and agree on the sign.", "well_over_the_free_gas": "The 4 functionals span 0.051 eV (26% of r²SCAN+rVV10's value), and agree on the sign.", "note": "At the top the sheet's bonds are 0.15 Å longer in all than when it is empty. By a fit across our cases, that alone lowers RPBE+D3(0)'s value by about 0.1 eV, as the sheet isn't at its own lattice constant, so the spread here isn't that of the fully relaxed methods."}, "the_gas's_vibrations_per_cm": {"about": "Harmonic, with the sheet held still, and negative where imaginary. Those under about 100 are within the noise.", "at_the_top": [79, 87], "along_the_path": -18}, "what_zero_point_energy_would_add_to_the_top_eV": 0.01, "rates": {"about": "Passages a second through one opening, from the gas at 1 bar, by harmonic transition-state theory with no tunnelling: the prefactor times exp(−top/kT). The prefactor has the ideal gas's free energy, and its vibrations and zero-point energy, free and at the top, with the sheet held still and soft or imaginary modes taken as at least 50 cm⁻¹. It counts one saddle, however many alike there are, and assumes that the opening is empty, so it's rough, by a factor of ten or more. A method whose rate would exceed that at which the gas arrives at the channel is left out.", "at_25_C": {"the_gas's_entropy_J_per_mol_K": 170, "log10_of_arrivals_per_s": 8.2, "log10_of_the_prefactor_per_s": 5.8, "log10_of_the_rate_per_s": {"r²SCAN+rVV10": -0.4, "HSE06+D3(BJ)": -0.3, "rev-vdW-DF2": -0.3, "RPBE+D3(0)": 0.1}, "spread_in_decades": 0.5}, "at_400_C": {"the_gas's_entropy_J_per_mol_K": 187, "log10_of_arrivals_per_s": 8.1, "log10_of_the_prefactor_per_s": 6.0, "log10_of_the_rate_per_s": {"r²SCAN+rVV10": 3.2, "HSE06+D3(BJ)": 3.3, "rev-vdW-DF2": 3.3, "RPBE+D3(0)": 3.4}, "spread_in_decades": 0.2}}, "well_before_the_top": {"height_A": 2.2, "from_the_axis_A": 1.23, "closest_contacts_A": ["Xe to H 3.15", "Xe to H 3.36", "Xe to N 3.76", "Xe to H 3.39", "Xe to H 3.48"], "bader_charge_e": 0.01, "largest_move_of_a_sheet_atom_A": 0.05, "cell_moment_muB": 0, "gap_between_the_cells_levels_at_Γ_eV": {"r²SCAN+rVV10": 4.79, "HSE06+D3(BJ)": 5.29}}, "top_of_the_path": {"height_A": -0.02, "from_the_axis_A": 0.44, "closest_contacts_A": ["Xe to H 2.43", "Xe to H 2.74", "Xe to H 2.75"], "bader_charge_e": 0.04, "widening_A": {"H": 0.06}, "largest_move_of_a_sheet_atom_A": 0.58, "cell_moment_muB": 0, "gap_between_the_cells_levels_at_Γ_eV": {"r²SCAN+rVV10": 4.99, "HSE06+D3(BJ)": 5.44}, "energy_of_deforming_the_sheet_alone_eV": 0.2}, "path": {"about": "In r²SCAN+rVV10 on the quicker settings, with the smearing's entropy. Here energies count from the first image, in which the gas is already near the sheet, at about -0.05 eV from the free gas. The images include the saddles that were climbed. The others are only roughly relaxed, on springs, and can lie a few per cent over those. Of two humps that mirror each other only one was climbed.", "images_height_A": [4.37, 3.85, 3.32, 2.79, 2.26, 1.78, 1.36, 0.9, 0.44, -0.02, -0.46, -0.91, -1.34, -1.79, -2.28, -2.79, -3.32, -3.84, -4.37], "images_eV": [0.0, -0.03, -0.06, -0.11, -0.14, -0.12, -0.01, 0.17, 0.34, 0.41, 0.33, 0.16, -0.01, -0.12, -0.14, -0.11, -0.07, -0.03, 0.0], "saddles": [{"height_A": -0.02, "eV": 0.41}]}, "structures": {"about": "Cartesian positions in Å, from r²SCAN+rVV10, of the guest and then of 30 of the sheet's atoms about its way.", "cell": [[14.99, 8.654, 0.0], [-14.99, 8.654, 0.0], [0.0, 0.0, 14.0]], "empty": ["B 3.84 -0.76 -0.88", "N 5.05 -1.46 -0.52", "N 3.90 0.67 -1.01", "N -2.50 2.95 -0.01", "B -1.25 3.63 0.02", "N 0.00 2.94 0.02", "B 1.25 3.63 0.01", "N 2.50 2.95 0.03", "N -3.78 -3.62 0.42", "B -1.25 -5.03 0.27", "B -2.56 -2.91 0.72", "N -1.32 -3.64 0.64", "B 1.25 -5.03 -0.27", "N 1.32 -3.64 -0.65", "B 2.55 -2.91 -0.72", "N 3.78 -3.62 -0.43", "N 2.63 -1.51 -1.04", "N -5.05 -1.46 0.51", "B -3.84 -0.76 0.88", "N -2.63 -1.51 1.04", "N -3.91 0.66 1.02", "H -0.46 -3.17 0.88", "H -1.78 -1.03 1.28", "H -3.10 1.16 1.38", "H -2.51 1.96 -0.18", "H 0.00 1.93 0.02", "H 2.51 1.96 0.20", "H 3.10 1.16 -1.37", "H 1.78 -1.02 -1.28", "H 0.46 -3.17 -0.88"], "well_before_the_top": ["Xe 1.17 -0.39 2.19", "B 3.84 -0.76 -0.90", "N 5.05 -1.47 -0.53", "N 3.90 0.66 -1.02", "N -2.50 2.95 -0.01", "B -1.25 3.63 0.01", "N 0.00 2.94 0.00", "B 1.25 3.63 0.00", "N 2.50 2.95 0.02", "N -3.79 -3.61 0.43", "B -1.25 -5.03 0.27", "B -2.55 -2.91 0.72", "N -1.32 -3.64 0.64", "B 1.25 -5.03 -0.28", "N 1.33 -3.64 -0.66", "B 2.56 -2.92 -0.75", "N 3.79 -3.62 -0.44", "N 2.64 -1.52 -1.09", "N -5.05 -1.46 0.52", "B -3.84 -0.76 0.88", "N -2.63 -1.51 1.03", "N -3.90 0.66 1.02", "H -0.46 -3.17 0.86", "H -1.77 -1.02 1.26", "H -3.10 1.16 1.37", "H -2.51 1.96 -0.18", "H 0.00 1.93 0.01", "H 2.50 1.95 0.18", "H 3.10 1.16 -1.38", "H 1.79 -1.03 -1.32", "H 0.46 -3.17 -0.89"], "top_of_the_path": ["Xe 0.01 -0.44 -0.01", "B 3.91 -0.80 -1.12", "N 5.08 -1.48 -0.62", "N 3.94 0.63 -1.22", "N -2.49 2.96 0.22", "B -1.25 3.67 0.13", "N 0.00 2.99 0.04", "B 1.25 3.67 -0.08", "N 2.49 2.96 -0.18", "N -3.81 -3.62 0.49", "B -1.26 -5.01 0.29", "B -2.60 -2.95 0.90", "N -1.35 -3.65 0.75", "B 1.26 -5.01 -0.32", "N 1.35 -3.65 -0.78", "B 2.61 -2.95 -0.93", "N 3.81 -3.63 -0.51", "N 2.75 -1.60 -1.42", "N -5.08 -1.48 0.61", "B -3.91 -0.80 1.11", "N -2.74 -1.60 1.40", "N -3.95 0.63 1.22", "H -0.49 -3.18 0.99", "H -1.94 -1.14 1.79", "H -3.16 1.11 1.63", "H -2.48 1.96 0.09", "H 0.00 1.99 0.06", "H 2.49 1.96 -0.04", "H 3.15 1.12 -1.61", "H 1.95 -1.14 -1.82", "H 0.49 -3.18 -1.03"]}, "run_times": ["r²SCAN+rVV10 relaxations of the perfect sheet's unit in VASP, at eight lattice constants (2 atoms): 412 s on 8 vCPUs (AMD EPYC).", "starting structures, relaxed by the learned potential PET-MAD-S 1.6, 2 runs (96 atoms): 79 to 372 s each on 4 vCPUs (AMD EPYC, Intel Xeon).", "r²SCAN+rVV10 relaxation in VASP, with any trials of other spin states, 9 runs (96 to 97 atoms): 611 to 5,941 s each on 16 vCPUs (AMD EPYC).", "a search for resting places and paths, by the learned potential PET-MAD-S 1.6 (97 atoms): 230 s on 8 vCPUs (Intel Xeon).", "r²SCAN+rVV10 relaxation of one image across its path, in VASP, 19 runs (97 atoms): 202 to 907 s each on 16 vCPUs (AMD EPYC, Intel Xeon).", "r²SCAN+rVV10 search for a saddle in VASP, with the guest's vibrations and any trials of other spin states there (97 atoms): 1,355 s on 16 vCPUs (AMD EPYC).", "single points in VASP, with any trials of other spin states, by r²SCAN+rVV10, rev-vdW-DF2, RPBE+D3(0), 3 runs (96 to 97 atoms): 693 to 1,199 s each on 16 vCPUs (AMD EPYC, Intel Xeon).", "single points in VASP, with any trials of other spin states, by r²SCAN+rVV10, HSE06+D3(BJ), 3 runs (96 to 97 atoms): 584 to 768 s each on 32 vCPUs (AMD EPYC).", "single points in VASP, with any trials of other spin states, by r²SCAN+rVV10 (96 atoms): 411 s on 16 vCPUs (AMD EPYC).", "single points in VASP, with any trials of other spin states, by r²SCAN+rVV10, rev-vdW-DF2, RPBE+D3(0) (1 atoms): 171 s on 8 vCPUs (AMD EPYC).", "single points in VASP, with any trials of other spin states, by r²SCAN+rVV10, HSE06+D3(BJ) (1 atoms): 124 s on 8 vCPUs (AMD EPYC).", "single points in VASP, with any trials of other spin states, by r²SCAN+rVV10 (1 atoms): 55 s on 8 vCPUs (AMD EPYC)."]}